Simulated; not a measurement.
{"formula": "SrCaCuO2Br2", "space_group": "I4mm", "property": "altermagnetism and spin splitting", "method": {"name": "r²SCAN+U+rVV10 (U = 3 eV on Cu)", "program": "dft", "known_error": "Its classing of a given order agreed with a second analysis for all 137 antiferromagnets in our tests, so it is as sure as the calculated order and structure."}, "notes": ["In the calculated order, spins are opposed in all of the Cu–Cu pairs at 3.92 Å and in none at 5.54 Å. The real crystal's pattern can be another.", "The remaining notes are on the crystal's structure and ground state.", "In our tests on ten oxides and oxychlorides of divalent Cu, the gap in r²SCAN with a U missed measured ones by 0.4 eV on average, and was from 1.0 too narrow to 0.4 too wide.", "r²SCAN+U+rVV10 can choose the wrong magnetic order, or give one to a crystal that really has none."], "structure": {"cell": {"a": 3.916, "c": 17.185}, "sites": [["Sr", "2a", 0, 0, 0], ["Ca", "2a", 0, 0, 0.186], ["Cu", "2a", 0, 0, 0.6006], ["O", "4b", 0, 0.5, 0.0998], ["Br", "2a", 0, 0, 0.4183], ["Br", "2a", 0, 0, 0.7682]], "relaxed_in": "r²SCAN+U+rVV10 (U = 3 eV on Cu)", "starting_structure": "a calculated one from the Open Quantum Materials Database"}, "values": {"is_altermagnet": false, "largest_spin_moment_within_a_sphere_μB": 0.59}, "ground_state": {"method": "r²SCAN+U+rVV10", "program": "dft", "energy_above_hull_meV_per_atom": 3, "magnetic_order": "antiferromagnetic"}, "notes_on_the_results": {"notes": ["It isn't an altermagnet, since a translation takes one spin's atoms to the other's, which makes the two spins' bands the same at every k-point. None of the orders that were searched is one."]}}